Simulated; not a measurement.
{"formula": "FeNbF6", "space_group": "P-1", "property": "Raman spectrum", "method": {"name": "harmonic modes at Γ, from force constants by displacements in r²SCAN+U", "program": "The DFT code, with our own scripts for the modes and their symmetries", "known_error": "In our tests on 11 magnets with a gap, ten of them with a U, half of 62 measured Raman lines were met within 1.2%, and nine in ten within 3.8%."}, "notes": ["Only a few kinds of bond are examined in naming a mode's motion, so it may also stretch others.", "Scattering by magnons is left out.", "The remaining notes are on the crystal's structure and ground state.", "r²SCAN+U can choose the wrong magnetic order, or give one to a crystal that really has none."], "caution": "The crystal's structure or ground state is in some doubt; see the notes after the results.", "values": {"lines_allowed_by_symmetry": 9, "strongest_line_cm-1": null, "strongest_line_percent_of_area": null, "strongest_line_efficiency_1e-9_per_cm_per_sr": null, "total_efficiency_1e-9_per_cm_per_sr": null, "lines": [{"frequency_cm-1": 93, "symmetry": "Ag", "kinetic_energy_and_motion": "F 100%"}, {"frequency_cm-1": 101, "symmetry": "Ag", "kinetic_energy_and_motion": "F 100%"}, {"frequency_cm-1": 175, "symmetry": "Ag", "kinetic_energy_and_motion": "F 100%"}, {"frequency_cm-1": 211, "symmetry": "Ag", "kinetic_energy_and_motion": "F 100%"}, {"frequency_cm-1": 228, "symmetry": "Ag", "kinetic_energy_and_motion": "F 100%"}, {"frequency_cm-1": 252, "symmetry": "Ag", "kinetic_energy_and_motion": "F 100%"}, {"frequency_cm-1": 277, "symmetry": "Ag", "kinetic_energy_and_motion": "F 100%; stretches Nb–F"}, {"frequency_cm-1": 472, "symmetry": "Ag", "kinetic_energy_and_motion": "F 100%; stretches Nb–F and Fe–F"}, {"frequency_cm-1": 627, "symmetry": "Ag", "kinetic_energy_and_motion": "F 100%; stretches Nb–F and Fe–F"}], "optical_modes_by_where_symmetry_allows_them": {"Raman": "9Ag", "infrared": "12Au"}}, "structure": {"cell": {"a": 5.175, "b": 5.207, "c": 5.78, "alpha": 90.36, "beta": 119.16, "gamma": 118.04}, "sites": [["Fe", "1a", 0, 0, 0], ["Nb", "1g", 0, 0.5, 0.5], ["F", "2i", 0.1159, 0.2617, 0.7498], ["F", "2i", 0.1182, 0.3742, 0.2622], ["F", "2i", 0.5044, 0.1304, 0.2514]], "relaxed_in": "r²SCAN+U (U = 2.5 eV on Fe)", "starting_structure": "a measured one from the Crystallography Open Database"}, "ground_state": {"method": "r²SCAN+U", "program": "dft", "energy_above_hull_meV_per_atom": 2, "magnetic_order": "ferrimagnetic"}, "notes_on_the_results": {"notes": ["The lines' areas aren't calculated. The DFT code gives a magnet's only in a GGA, and in PBEsol without a U this one has no gap, or almost none.", "A separate calculation of its harmonic spectrum, by frozen waves, found no imaginary mode at its own wavevectors.", "The remaining notes are on the crystal's structure and ground state.", "The crystal has moments on Nb, which has no U, and in our tests on such compounds the gap in r²SCAN+U was typically a third of HSE06's."]}, "run_times": {"this_property": ["r²SCAN+U finite-difference Γ-point phonons with their ground state (8 atoms, 6×6×6 k-mesh, spin-polarised): 11 min on 16 vCPUs (AMD EPYC).", "PBEsol single point (8 atoms, 100 k-points, spin-polarised): 15 s on 4 vCPUs (Intel Xeon).", "Together these used 2.8 vCPU-hours."]}}